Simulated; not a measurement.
{"formula": "TiRu4Al3", "space_group": "I4/mmm", "property": "Bader charges", "method": {"name": "r²SCAN, with Bader's analysis of the density", "program": "our DFT code", "known_error": "In our tests on over 100 crystals, our DFT code's and VASP's mean charges of an element differed by 0.01 e in the median, and by about 0.3 e at most, in perchlorates, where our DFT code's match a calculation with all the electrons."}, "notes": ["Sites are numbered by element in the order of the structure's list, and are given only where an element's atoms differ by 0.05 e or more.", "A Bader charge is not an oxidation state: in a salt it's usually smaller, and in an alloy it also counts how the atoms share the space.", "Our own script averages the atoms' charges, and gives any maximum of the density on a bond between two like atoms of a non-metal or metalloid to those atoms.", "Electrons between the atoms, as in an electride, count as an atom's unless the density has a maximum there."], "structure": {"cell": {"a": 4.256, "c": 11.974}, "sites": [["Ti", "2a", 0, 0, 0], ["Ru", "8g", 0, 0.5, 0.1275], ["Al", "2b", 0, 0, 0.5], ["Al", "4e", 0, 0, 0.2505]], "relaxed_in": "r²SCAN", "starting_structure": "a calculated one from the Alexandria database"}, "values": {"mean_charges_e": {"Ti": 1.49, "Ru": -1.86, "Al": 1.98}, "charges_of_unlike_sites_e": {"Al1": 1.94, "Al2": 2.01}, "mean_basin_volumes_Å3": {"Ti": 8.7, "Ru": 21.0, "Al": 5.3}}, "ground_state": {"method": "r²SCAN", "program": "our DFT code", "energy_above_hull_meV_per_atom": 0, "magnetic_order": "none"}, "run_times": {"this_property": ["Our DFT code, r²SCAN single point with Bader charges (8 atoms, 864 k-points): 23 s on 4 vCPUs (AMD EPYC)."]}}